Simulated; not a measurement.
{"formula": "Li3Sm2YTe6", "space_group": "C2/m", "property": "relaxed structure and formation energy", "method": {"name": "r²SCAN+rVV10", "program": "our DFT code"}, "notes": ["A learned potential took the relaxation's first steps, and DFT finished it. No distortion of lower symmetry was looked for, except any that an order of spins or orbitals brings, so the crystal may be unstable against one.", "The values with spin–orbit coupling rest on a further run, with no atom moved. All the others leave it out. In our tests on six compounds, our DFT code and VASP differed by 0.01 eV per atom on average in the coupling's effect on the formation energy.", "The hull is built from a list of measured and predicted phases of these elements, in the same method. Most of those were relaxed by a learned potential and then loosely by DFT, which in a few left the potential's cell as it was.", "A label such as Li1 counts that element's sites, in the structure's order.", "The formation energy is relative to bcc Li, rhombohedral Sm, hcp Y (ferromagnetic in r²SCAN+rVV10, unlike the real metal; the moments lower that metal by about 40 meV per Y atom) and trigonal Te.", "Our list of phases has no other structure of this formula, so none was compared.", "Sm is calculated as trivalent, with its 4f electrons held in the core, so their moment and levels are left out. Its PAW file is pslibrary's, regenerated with an added f projector that was set by agreement with VASP.", "Holding 4f in the core leaves false steps in formation energy from one lanthanide to the next. The energy above the hull mostly cancels these steps. A frozen 4f shell overstates the lanthanides' contraction. In our r²SCAN tests against measured cells, insulators' volumes were typically 2% too large with Pr or Nd and 1 to 2% too small with Dy to Tm, against 0.5% too large with Y, La or Lu. Sm's empty 4f level may really lie below the conduction band, and narrow the gap.", "Without spin–orbit coupling, a narrow gap in r²SCAN+rVV10 of a compound of Sb, Te, Hg or Tl can be too wide as well as too narrow.", "With spin–orbit coupling a gap in r²SCAN+rVV10 is usually too narrow, so it needn't be nearer the real one than the gap without.", "Its values with spin–orbit coupling are our DFT code's without it, plus the changes that VASP finds in r²SCAN, since our DFT code can't add it with our PAW files that hold 4f electrons in the core."], "values": {"formation_energy_eV_per_atom": -1.531, "energy_above_hull_meV_per_atom": 1, "band_gap_eV": 1.12, "gap_is_direct": false, "least_direct_gap_eV": 1.78, "density_g_per_cm3": 5.6, "volume_Å3_per_atom": 29.05, "magnetic_order_without_4f_moments": "none", "formation_energy_with_spin_orbit_eV_per_atom": -1.518, "band_gap_with_spin_orbit_eV": 0.86, "least_direct_gap_with_spin_orbit_eV": 1.68, "dimensions_of_bonding": 3, "is_polar": false, "nearest_neighbours_Å": {"Li–Te": 3.03, "Y–Te": 3.08, "Sm–Te": 3.12}, "neighbours": {"Li1": "6 Te (4 at 3.03 and 2 at 3.07 Å) [LiTe₆ octahedron]", "Li2": "6 Te (4 at 3.03 and 2 at 3.07 Å) [LiTe₆ octahedron]", "Sm": "6 Te at 3.12 Å [SmTe₆ octahedron]", "Y": "6 Te at 3.08 Å [YTe₆ octahedron]", "Te1": "3 Li (2 at 3.03 and 1 at 3.07 Å), 1 Y at 3.08 Å and 2 Sm at 3.12 Å", "Te2": "3 Li (2 at 3.03 and 1 at 3.07 Å), 1 Y at 3.08 Å and 2 Sm at 3.12 Å"}, "lowest_mixture_of_other_formulas": [{"formula": "LiSmTe2", "space_group": "R-3m", "share_of_atoms": 0.667, "formation_energy_eV_per_atom": -1.532, "structure_is_by_analogy": true}, {"formula": "LiYTe2", "space_group": "R-3m", "share_of_atoms": 0.333, "formation_energy_eV_per_atom": -1.532, "structure_is_by_analogy": true}], "energy_above_that_mixture_meV_per_atom": 1}, "structure": {"cell": {"a": 7.564, "b": 13.102, "c": 7.471, "beta": 109.67}, "sites": [["Li", "2a", 0, 0, 0], ["Li", "4g", 0, 0.3331, 0], ["Sm", "4h", 0, 0.1667, 0.5], ["Y", "2d", 0, 0.5, 0.5], ["Te", "4i", 0.2566, 0, 0.7574], ["Te", "8j", 0.2496, 0.1646, 0.2418]], "relaxed_in": "r²SCAN+rVV10", "before_relaxation": {"source": "a calculated one from the Alexandria database", "space_group": "C2/m", "cell": {"a": 7.609, "b": 13.179, "c": 7.517, "beta": 109.73}, "sites": [["Li", "2a", 0, 0, 0], ["Li", "4g", 0, 0.3329, 0], ["Sm", "4h", 0, 0.1666, 0.5], ["Y", "2d", 0, 0.5, 0.5], ["Te", "4i", 0.2572, 0, 0.758], ["Te", "8j", 0.2493, 0.1644, 0.2413]]}}, "notes_on_the_results": {"notes": ["Through its 6 Te, each Li shares edges with 6 Li, 4 Sm and 2 Y, and corners with 4 Sm and 2 Y. Through its 6 Te, Sm shares edges with 6 Li, 3 Sm and 3 Y, and corners with 6 Li. Through its 6 Te, Y shares edges with 6 Li and 6 Sm, and corners with 6 Li.", "No moments survive from a start with parallel spins.", "The band gap is indirect, from Γ to the zone-boundary point k = (0.5, 0.5, −0.5). The least direct gap lies at the zone-boundary point k = (0.5, 0.5, −0.5). Here k is in the reciprocal axes of the conventional cell.", "In VASP's r²SCAN, the gap with spin–orbit coupling is 0.89 eV, against 1.15 eV without it. Its band edges weren't searched for again with spin–orbit coupling, so its gap with that may be too wide."], "on_the_method": {"known_error": "On compounds with a large volume per atom in our tests, it missed measured formation enthalpies by 0.06 eV per atom and volumes by 1.7% on average. Its competing phases and elements may have used any of our builds. Put on one zero, their energies agreed within 0.13 meV per atom in nine of ten, but about one magnetic run in fifty ended in another state."}}, "run_times": {"relaxation_and_ground_state": ["The learned potential PET-OMat, first guess at the structure, which DFT may not use (12 atoms): 8 s on 4 vCPUs (AMD EPYC).", "Our DFT code, r²SCAN+rVV10 single point (12 atoms, 3×3×3 k-mesh, spin-polarised): 23 s on 4 vCPUs (Intel Xeon).", "Our DFT code, r²SCAN+rVV10 single point (12 atoms, 5×5×5 k-mesh): 5 s on 16 vCPUs (AMD EPYC).", "Our DFT code, r²SCAN+rVV10 relaxation (12 atoms, 3×3×3 k-mesh, 5 steps): 5 s on 16 vCPUs (AMD EPYC).", "Our DFT code, r²SCAN+rVV10 single point with band energies, 2 runs (12 atoms, 3×3×3 k-mesh): 9 s (bands at 28 k-points) and 12 s (bands at 77 k-points) on 16 vCPUs (Intel Xeon).", "Our DFT code, r²SCAN+rVV10 single point with band energies (12 atoms, 3×3×3 k-mesh, bands at 17 k-points): 8 s on 4 vCPUs (AMD EPYC)."]}}